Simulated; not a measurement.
{"formula": "AgBS2", "space_group": "I-42d", "property": "piezoelectric response", "method": {"name": "r²SCAN, from the Berry phases and stresses of strained cells, the Born charges and the vibrations at Γ, at 0 K", "program": "dft", "known_error": "In our tests of r²SCAN on three crystals like wurtzite, d₃₃ was 2 to 20% from the measured one, and a soft crystal's coefficients, or those whose electrons' and atoms' parts largely cancel, can be much further off."}, "notes": ["The coefficients are the independent ones of one domain, in Voigt's notation, with x along a and y in the plane of a and b. e is for a held strain, and d for a free crystal.", "The remaining notes are on the crystal's structure and ground state.", "r²SCAN puts Cu's and Ag's filled d levels too high, so such a compound's gap is typically 0.6 to 1.1 eV too narrow, and can close."], "caution": "Some of these results are doubtful; see the notes after them.", "structure": {"cell": {"a": 5.499, "c": 8.539}, "sites": [["Ag", "4a", 0, 0, 0], ["B", "4b", 0, 0, 0.5], ["S", "8d", 0.3397, 0.25, 0.125]], "relaxed_in": "r²SCAN", "starting_structure": "a calculated one from the Alexandria database"}, "values": {"largest_longitudinal_e_C_per_m2": 0.27, "largest_longitudinal_d_pC_per_N": null, "largest_shear_d_pC_per_N": null, "size_of_hydrostatic_d_pC_per_N": 0.0, "largest_longitudinal_g_mV_m_per_N": 79.9, "largest_thickness_coupling_k2_percent": 0.6, "largest_shear_thickness_coupling_k2_percent": null, "largest_clamped_film_e31f_C_per_m2": 0.43, "largest_harvesting_figure_GPa": 2.2, "e_C_per_m2": {"e14": 0.33, "e36": 0.04}, "d_pC_per_N": null, "elastic_constants_GPa": {"C11": 152, "C12": 81.7, "C13": 82.4, "C33": 110, "C44": 18.8, "C66": 43.9}}, "ground_state": {"method": "r²SCAN", "program": "dft", "energy_above_hull_meV_per_atom": 44, "magnetic_order": "none"}, "notes_on_the_results": {"notes": ["Strain coefficients, for a free crystal, as calculated but too unsure to count: d₁₄ = 17.5 and d₃₆ = 1.0 pC/N.", "The longitudinal e is largest in size along (x, y, z) = (0.58, 0.58, 0.58), at +0.27 C/m². Of that, −0.54 comes from the electrons with the atoms held, and +0.81 from the atoms' shifts.", "A plate's most nearly longitudinal thickness vibration has a coupling k² of up to 0.6%, with the plate's normal along (x, y, z) = (0.54, 0.54, 0.65). Along it, the static permittivity with the cell held is 9.3, and the stiffness against stretching is 132 GPa. A shear thickness vibration's k² is too unsure to count as a result, since a small error in the forces would change it by more than a quarter.", "In a film that its substrate holds in the plane, the transverse coefficient e₃₁,f, which is the charge on its faces for a stretch in the plane, is up to 0.43 C/m² in size, with the film's normal along (x, y, z) = (0.42, 0.75, 0.51). With that normal, e₃₁,f is −0.43 C/m² for a stretch along (x, y, z) = (−0.66, −0.14, 0.74), against −0.11 for one across that. Of the −0.43, +0.64 comes from the electrons with the atoms held, and −1.07 from the atoms' shifts. The harvesting figure e₃₁,f²/ε is up to 2.2 GPa, with the normal along (x, y, z) = (0.42, 0.74, 0.52), where the film's relative permittivity is 9.6.", "The strain coefficients d are too unsure to count one by one, since together they would change by more than a quarter with C₁₁, C₂₂, … C₆₆ each 1 GPa stiffer and the vibrations stiffer by their likely error. Most of that change comes from the vibrations, the lowest of which is at 44 cm⁻¹. So stiffened, the largest longitudinal d would be 5.1 pC/N and the largest shear coefficient would be 12.9 pC/N. A plate's largest voltage coefficient g is less sensitive, and is 79.9 mV m/N in size, with the field along (x, y, z) = (0.57, 0.57, 0.59). The crystal isn't polar, so an equal pressure on all sides gives no polarisation.", "Those oversensitive figures came out as follows: the shear k² 6.3%, the largest longitudinal d 6.9 pC/N and the largest shear coefficient 17.5 pC/N.", "The remaining notes are on the crystal's structure and ground state.", "The crystal lies 44 meV per atom above another structure of this formula, one built by analogy with a form of NaBS₂, in space group R3c."]}, "run_times": {"this_property": ["r²SCAN DFPT Γ-point phonons, permittivity and Born charges with their ground state (8 atoms, 5×5×5 k-mesh, further k-points of its own for the field's response): 11 s on 16 vCPUs (AMD EPYC).", "r²SCAN single point with Berry-phase polarisation, 5 runs (8 atoms, 5×5×5 k-mesh): 10 to 17 s each on 4 vCPUs (AMD EPYC), summing to 68 s.", "Together these used 7.5 vCPU-minutes."]}}